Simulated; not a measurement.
{"formula": "Mg6RhSn2", "space_group": "P-62m", "property": "plasma frequency and Fermi velocity", "method": {"name": "r²SCAN", "program": "The DFT code and BoltzTraP2 26.3.1", "known_error": "In our tests on 28 metals, its plasma frequencies missed the measured ones by 13% in the median and were mostly too high, most of all in the magnets Fe and FeSn, at 1.7 and 2.6 times the measured."}, "notes": ["BoltzTraP2 interpolated the bands from 266 irreducible k-points. The sums over the Fermi surface are at 300 K, without spin–orbit coupling. The plasma frequency is Drude's, unscreened. All electrons are taken to have one mean free path λ, which isn't calculated. Correlations that make electrons heavier are left out."], "structure": {"cell": {"a": 8.032, "c": 3.366}, "sites": [["Mg", "3f", 0.3576, 0, 0], ["Mg", "3g", 0.7462, 0, 0.5], ["Rh", "1a", 0, 0, 0], ["Sn", "2d", "1/3", "2/3", 0.5]], "relaxed_in": "r²SCAN", "starting_structure": "a calculated one from the Alexandria database"}, "values": {"plasma_frequency_eV": 4.34, "rms_fermi_velocity_1e5_m_per_s": 6.69, "resistivity_times_mean_free_path_1e-16_ohm_m2": 19.0, "lowest_plasma_frequency_eV": 3.76, "highest_plasma_frequency_eV": 5.32, "resistivity_times_mean_free_path_along_best_axis_1e-16_ohm_m2": 14.2, "resistivity_times_mean_free_path_along_worst_axis_1e-16_ohm_m2": 22.9}, "ground_state": {"method": "r²SCAN", "program": "dft", "energy_above_hull_meV_per_atom": 41, "magnetic_order": "none"}, "notes_on_the_results": {"notes": ["The plasma frequency is 3.76 eV in the ab plane and 5.32 along c, with a root mean square of 4.34. On their own k-mesh, these sums have 0.34 states per eV and atom at the Fermi level.", "The resistivity times λ is 22.9 × 10⁻¹⁶ Ω m² in the ab plane and 14.2 along c, with a harmonic mean of 19.0."]}, "run_times": {"this_property": ["r²SCAN single point with band energies, 2 runs (9 atoms, 300 k-points): 20 s (bands at 56 k-points) and 31 s (bands at 110 k-points) on 4 vCPUs (AMD EPYC).", "r²SCAN single point with band energies, 3 runs (9 atoms, 300 k-points): from 12 s (bands at 266 k-points) to 18 s (bands at 320 k-points) on 16 vCPUs (AMD EPYC), summing to 44 s.", "BoltzTraP2, band interpolation and Boltzmann transport, 3 runs (9 atoms, 6 bands): from 9 s (56 irreducible k-points) to 9 s (266 irreducible k-points) on 4 vCPUs (AMD EPYC), summing to 27 s.", "Together these used 17 vCPU-minutes."]}}